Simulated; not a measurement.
{"formula": "Ta2MoPt", "space_group": "P4/mmm", "property": "Bader charges", "method": {"name": "r²SCAN, with Bader's analysis of the density", "program": "our DFT code", "known_error": "In our tests on over 100 crystals, our DFT code's and VASP's mean charges of an element differed by 0.01 e in the median, and by about 0.3 e at most, in perchlorates, where our DFT code's match a calculation with all the electrons."}, "notes": ["A Bader charge is not an oxidation state: in a salt it's usually smaller, and in an alloy it also counts how the atoms share the space.", "Our own script averages the atoms' charges, and gives any maximum of the density on a bond between two like atoms of a non-metal or metalloid to those atoms.", "Electrons between the atoms, as in an electride, count as an atom's unless the density has a maximum there.", "The values leave out spin–orbit coupling."], "values": {"mean_charges_e": {"Ta": 1.08, "Mo": -0.35, "Pt": -1.8}, "mean_basin_volumes_Å3": {"Ta": 14.2, "Mo": 17.0, "Pt": 21.0}}, "structure": {"cell": {"a": 4.404, "c": 3.42}, "sites": [["Ta", "2e", 0, 0.5, 0.5], ["Mo", "1a", 0, 0, 0], ["Pt", "1c", 0.5, 0.5, 0]], "relaxed_in": "r²SCAN", "starting_structure": "a calculated one from the Alexandria database"}, "ground_state": {"method": "r²SCAN", "program": "our DFT code", "energy_above_hull_meV_per_atom": 82, "magnetic_order": "none"}, "run_times": {"this_property": ["Our DFT code, r²SCAN single point with Bader charges (4 atoms, 3,146 k-points): 34 s on 4 vCPUs (Intel Xeon)."]}}